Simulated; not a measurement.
{"formula": "SrMn(PO4)2", "space_group": "P-1", "property": "refractive index and optical absorption", "method": {"name": "r²SCAN+U by independent particles, moved to HSE06's gap, without excitons, local fields, phonons or spin–orbit coupling", "program": "dft", "known_error": "We have no test on magnets, and in our tests on 54 other crystals with direct gaps over 1.2 eV, it missed the refractive index measured below the gap by 3% on average."}, "notes": ["The onsets share the error of HSE06's gap. In our tests on 44 magnetic insulators of 3d metals, HSE06 missed the measured gap, mostly an edge of absorption, by 0.7 eV on average, and was usually too wide.", "Coordinates of k are in the reciprocal axes of the conventional cell.", "The remaining notes are on the crystal's structure and ground state.", "In our tests on oxides, the gap in r²SCAN with a U missed measured ones by 0.5 eV on average, and was about as often too wide as too narrow.", "r²SCAN+U can choose the wrong magnetic order, or give one to a crystal that really has none."], "caution": "Some of these results are doubtful; see the notes after them.", "values": {"refractive_index_at_long_wavelengths": 1.91, "electronic_permittivity": 3.66, "refractive_index_at_589_nm": 2.05, "refractive_index_at_589_nm_by_polarisation": {"at 46° from a": 1.89, "at 41° from b": 2.1, "at 53° from c": 2.16}, "birefringence_at_long_wavelengths": 0.195, "birefringence_at_589_nm": 0.263, "abbe_number": null, "onset_of_direct_absorption_at_1_per_μm_eV": 2.38, "onset_above_band_gap_eV": 0.24, "onset_of_direct_absorption_at_10_per_μm_eV": 3.14, "direct_absorption_at_589_nm_per_μm": 0, "efficiency_of_an_ideal_solar_cell_0.5_μm_thick_by_direct_absorption_percent": 14.9}, "structure": {"cell": {"a": 5.43, "b": 6.802, "c": 8.954, "alpha": 109.1, "beta": 99.92, "gamma": 98.91}, "sites": [["Sr", "2i", 0.2825, 0.2519, 0.0404], ["Mn", "2i", 0.3489, 0.6533, 0.438], ["P", "2i", 0.1338, 0.4655, 0.6927], ["P", "2i", 0.3795, 0.9546, 0.2465], ["O", "2i", 0.0452, 0.7489, 0.4372], ["O", "2i", 0.0784, 0.4029, 0.3002], ["O", "2i", 0.1258, 0.9389, 0.1388], ["O", "2i", 0.2561, 0.476, 0.8588], ["O", "2i", 0.3583, 0.5316, 0.614], ["O", "2i", 0.3887, 0.7307, 0.2642], ["O", "2i", 0.4024, -0.0174, 0.8243], ["O", "2i", 0.4029, 0.1188, 0.4201]], "relaxed_in": "r²SCAN+U (U = 1.7 eV on Mn)", "starting_structure": "a calculated one from the Materials Project"}, "ground_state": {"method": "r²SCAN+U", "program": "dft", "energy_above_hull_meV_per_atom": 100, "magnetic_order": "ferromagnetic", "kind_of_order_is_decided_in_this_method": false}, "notes_on_the_results": {"notes": ["Every transition is moved up by 1.08 eV, which makes the least direct gap 2.15 eV, as in HSE06. That is also its band gap.", "The transition across r²SCAN+U's least direct gap, at the zone-boundary point k = (0, 0.5, 0), is weak: its Kane energy 2|p|²/m is 0.02 eV, as a mean over polarisations. No transition at that point up to 3.0 eV higher has a mean Kane energy of 1 eV.", "Some polarisation reaches 1 per μm at 2.18 eV, and at 2.60 eV all of them do, a spread of 0.42 eV. The first polarisation lies at 17° from b and the last at 40° from a, 55° apart. In between, the strongest absorption falls back to 1.6 per μm, at 2.34 eV.", "Up to 9 eV, the mean ε₂, smoothed by 0.1 eV, has peaks of 1.9 at 3.3 eV, 2.2 at 4.2 eV, 2.8 at 5.0 eV and 1.8 at 6.7 eV.", "The mean index rises by 0.1323 from 656 to 486 nm, for an Abbe number of 8.0, which doesn't count, since the crystal absorbs at or near those wavelengths.", "Sunlight (AM1.5G) offers 11.6 mA/cm² above the band gap of 2.15 eV, of which a film 500 nm thick on a mirror, with no reflection at its front, absorbs 8.8. With only the radiative loss of a perfect absorber with that gap, a film's efficiency would be 14.9%. That is as uncertain as the absorption near the edge.", "The shift exceeds the gap that it corrects, so the strength of the absorption near the edge is uncertain. Where that absorption is strong, the index is uncertain too, even at long wavelengths. In a magnet one shift for all transitions is crude, and those within an ion's own shell, which colour many such crystals, are missing.", "The remaining notes are on the crystal's structure and ground state.", "The crystal's relaxation moved far from the starting structure.", "The crystal lies 100 meV per atom above another structure of this formula, one from OQMD in space group C2/m.", "The magnetic order is undecided, since the lowest states are too close to rank with confidence."]}, "run_times": {"this_property": ["HSE06 single point with band energies (24 atoms, 30 k-points, bands at 7 k-points, spin-polarised): 93 s on 16 vCPUs (Intel Xeon).", "r²SCAN+U single point with independent-particle optics (24 atoms, 140 k-points, 173 bands, k·p interpolation between the k-points, spin-polarised): 71 s on 16 vCPUs (AMD EPYC).", "r²SCAN+U single point with independent-particle optics (24 atoms, 140 k-points, 1 k-point for the optics, 51 empty bands, spin-polarised): 43 s on 16 vCPUs (AMD EPYC).", "Together these used 55 vCPU-minutes."]}}